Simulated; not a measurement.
{"material": "amorphous Mg₁O₀.₆₁N₀.₂₆ on monolayer WSe₂", "family": "amorphous insulators on monolayer channels", "design": {"channel": "WSe2", "host": "Mg", "guest": null, "share": 0.3, "nitrogen": 0.3}, "what": "one periodic stack of amorphous Mg₁O₀.₆₁N₀.₂₆ and monolayer WSe₂, with two interfaces", "formula": "Mg88W12H8N24O56Se24", "method": "A stack is periodic, with one perfect trigonal prismatic sheet of 12 formula units between the two faces of a film of the insulator. The film was melted and quenched alone by the learned potential PET-MAD, with every mass set to 25 u, and four hydrogens on each face, which extra anions balance (two H₂O in an oxide). Restraints kept it within 21 Å, the anions apart, and each hydrogen on an anion near its face. That potential, with D3's dispersion, laid the sheet on the film and set the stack's height. Then r²SCAN+rVV10 relaxed its atoms for up to about eight steps at Γ, and r²SCAN at one other k-point lined up the sheet and the film's middle by the potentials at their atoms. The insulator's edges are medians over 6 cells of the glass alone, which PET-MAD quenched and r²SCAN relaxed. They are from PBE0 with 1/ε∞ of exact exchange, in one snapshot of PET-MAD's zero-point and 300 K vibrations. The sheet is cut from the 2H crystal, as r²SCAN+rVV10 relaxes that. Its edges are the free sheet's in HSE06, each moved as spin–orbit coupling moves r²SCAN's. The code is our DFT code, but for the crystal, the spin–orbit shifts and the glass's ε∞, which are VASP's.", "check_against_measurements": {"summary": "This method failed its check, against 20 barriers for holes by photoemission on MoS₂ and WS₂ of one or more layers. A change of insulator was 1.31 eV off (root mean square), where 0.5 was allowed and predicting no change gives 1.28. The values were 1.0 eV off, and the worst, one each of TiO₂ and ZnO, 2.5 eV. Three changes of channel on silica were 0.95 eV off, against 0.57. Six conduction edges by internal photoemission were from 0.4 eV too low to 1.4 eV too high. These figures are from before hydrogen was tethered to the anions in the melt. The channel's gap, which the barrier for electrons subtracts, is unchecked, as are the density, the permittivity and the bonds.", "properties": {}}, "caveats": ["The barriers rest on the dipoles of the film's faces, which the potential and the assumed amount of hydrogen set, and the standard errors leave that out. The potential feels no long-range field, and nothing keeps a film unpolarised. So a stack's barriers are for the film's middle, between faces whose own can differ by 2 eV. An insulator that is grown on a sheet may meet it quite differently, and its screening of the sheet's gap isn't included.", "A stack has a gap if r²SCAN gives it over 0.3 eV at its one k-point. The others are averaged in, and the mean is unsound if they are the majority.", "By our own rule, a cell is partly crystallised if its cations' strongest Bragg peak is over half a perfect crystal's. Glassy ones have 0.15 to 0.4 of it, and some lie between.", "The hybrid's gaps of these glasses can miss those of real films by about 2 eV either way. Silica's is 9.9 eV against a measured 8.9 (Afanas'ev and Stesmans, 2000).", "The quick quench leaves defects in some films, such as molecules of water, or silicon with under four anions."], "this_stack": {"electron_barrier_ev": 2.171, "hole_barrier_ev": -0.68, "r2scan_gap_at_one_k_point_ev": 0.182}, "mean_of_all_stacks": {"electron_barrier_ev": 1.495, "hole_barrier_ev": -0.004, "percent_with_a_gap": 75.0}, "partly_crystallised": false, "strongest_bragg_peak_of_the_cations": 0.233, "closest_pair_across_without_hydrogen": {"atoms": "Se–Mg", "angstrom": 2.91}, "hydrogens_on_no_anion": 0, "oxygens_with_two_or_more_hydrogens": 0, "quench_ps": 15.9, "structure_from_learned_potential": {"lattice_angstrom": [[11.424, 0.0, 0.0], [-5.712, 9.894, 0.0], [0.0, 0.0, 27.286]], "sites_fractional": [["W", 0.1807, 0.6766, 0.0615], ["Se", 0.847, 0.3426, 0.001], ["Se", 0.8495, 0.3442, 0.1237], ["W", 0.3453, 0.0074, 0.0623], ["Se", 0.0134, 0.6747, 0.0003], ["Se", 0.0145, 0.6769, 0.1226], ["W", 0.1801, 0.1758, 0.061], ["Se", 0.8491, 0.8444, 0.9998], ["Se", 0.849, 0.8434, 0.1221], ["W", 0.3483, 0.51, 0.0607], ["Se", 0.0136, 0.1764, 0.0008], ["Se", 0.0149, 0.1764, 0.1226], ["W", 0.5162, 0.8469, 0.0607], ["Se", 0.1808, 0.5094, 0.0003], ["Se", 0.1816, 0.5101, 0.1219], ["W", 0.5159, 0.3444, 0.0624], ["Se", 0.1815, 0.0093, 0.0001], ["Se", 0.1787, 0.0098, 0.122], ["W", 0.6845, 0.6772, 0.0606], ["Se", 0.3501, 0.3425, 0.0007], ["Se", 0.3463, 0.3416, 0.1216], ["W", 0.8479, 0.0102, 0.0615], ["Se", 0.5161, 0.6776, 0.0], ["Se", 0.5196, 0.6812, 0.119], ["W", 0.6839, 0.1764, 0.063], ["Se", 0.347, 0.8431, 0.0002], ["Se", 0.3487, 0.8431, 0.1224], ["W", 0.8479, 0.5095, 0.062], ["Se", 0.5149, 0.174, 0.0042], ["Se", 0.5138, 0.176, 0.1228], ["W", 0.0142, 0.8423, 0.061], ["Se", 0.6814, 0.508, 0.0005], ["Se", 0.6819, 0.5113, 0.1231], ["W", 0.014, 0.3428, 0.0618], ["Se", 0.6827, 0.0121, 0.0002], ["Se", 0.6823, 0.0095, 0.1233], ["O", 0.1428, 0.9344, 0.5163], ["O", 0.7052, 0.6214, 0.3527], ["N", 0.9213, 0.2943, 0.745], ["Mg", 0.6338, 0.8611, 0.5642], ["Mg", 0.2323, 0.9163, 0.8569], ["N", 0.142, 0.7697, 0.629], ["O", 0.8316, 0.9685, 0.6962], ["Mg", 0.8146, 0.1058, 0.4913], ["Mg", 0.7711, 0.3431, 0.355], ["Mg", 0.2295, 0.9912, 0.5841], ["O", 0.5774, 0.4881, 0.5431], ["Mg", 0.8122, 0.7694, 0.3094], ["Mg", 0.6238, 0.6957, 0.7358], ["Mg", 0.8417, 0.6158, 0.6972], ["N", 0.5656, 0.0515, 0.7181], ["O", 0.3662, 0.8702, 0.3232], ["Mg", 0.2456, 0.4498, 0.3471], ["Mg", 0.3454, 0.1314, 0.25], ["Mg", 0.2543, 0.7096, 0.818], ["Mg", 0.4102, 0.9428, 0.2268], ["Mg", 0.1486, 0.3958, 0.8543], ["Mg", 0.101, 0.9208, 0.3497], ["Mg", 0.9015, 0.6448, 0.8562], ["N", 0.2125, 0.0446, 0.4039], ["O", 0.6744, 0.6278, 0.4533], ["Mg", 0.2723, 0.2517, 0.406], ["N", 0.5496, 0.8103, 0.3869], ["O", 0.9284, 0.9209, 0.4525], ["Mg", 0.5371, 0.1383, 0.5449], ["Mg", 0.5223, 0.4009, 0.6927], ["Mg", 0.384, 0.3051, 0.7773], ["Mg", 0.126, 0.1774, 0.5949], ["Mg", 0.4464, 0.5659, 0.8148], ["O", 0.7388, 0.2141, 0.5257], ["Mg", 0.9916, 0.3103, 0.4085], ["O", 0.4488, 0.4056, 0.8413], ["N", 0.0924, 0.7301, 0.8356], ["Mg", 0.9038, 0.8993, 0.7441], ["Mg", 0.5632, 0.5986, 0.2492], ["Mg", 0.1661, 0.4047, 0.744], ["O", 0.8491, 0.1242, 0.4193], ["O", 0.038, 0.727, 0.3325], ["O", 0.1163, 0.2564, 0.3765], ["Mg", 0.9773, 0.0542, 0.3974], ["Mg", 0.5742, 0.6499, 0.3955], ["O", 0.2308, 0.5912, 0.385], ["N", 0.5641, 0.7687, 0.7948], ["Mg", 0.3596, 0.0049, 0.7296], ["O", 0.7955, 0.6993, 0.7534], ["N", 0.7464, 0.6737, 0.8762], ["N", 0.2521, 0.5373, 0.8035], ["Mg", 0.7464, 0.8132, 0.4793], ["O", 0.1029, 0.2241, 0.6622], ["O", 0.1885, 0.2469, 0.7665], ["Mg", 0.733, 0.1821, 0.2627], ["O", 0.0483, 0.9693, 0.608], ["O", 0.5232, 0.4956, 0.7518], ["O", 0.5403, 0.2772, 0.8989], ["Mg", 0.2617, 0.5041, 0.442], ["O", 0.6585, 0.919, 0.4958], ["N", 0.8953, 0.5674, 0.5465], ["Mg", 0.9753, 0.9679, 0.5272], ["Mg", 0.7797, 0.3743, 0.5743], ["Mg", 0.5582, 0.9459, 0.793], ["Mg", 0.5606, 0.1952, 0.6712], ["O", 0.2777, 0.3275, 0.4733], ["Mg", 0.1939, 0.7712, 0.2886], ["Mg", 0.7629, 0.284, 0.8605], ["O", 0.7123, 0.4148, 0.7061], ["Mg", 0.8517, 0.9135, 0.6261], ["Mg", 0.4951, 0.8108, 0.4607], ["Mg", 0.6438, 0.9447, 0.6801], ["N", 0.7968, 0.3842, 0.2801], ["Mg", 0.0604, 0.868, 0.6654], ["O", 0.6987, 0.1205, 0.8203], ["O", 0.9094, 0.9938, 0.8077], ["O", 0.1979, 0.6708, 0.5363], ["O", 0.0043, 0.6797, 0.4364], ["N", 0.1837, 0.4037, 0.2804], ["Mg", 0.628, 0.463, 0.8709], ["Mg", 0.2725, 0.858, 0.5086], ["Mg", 0.5098, 0.06, 0.323], ["Mg", 0.5324, 0.8265, 0.3093], ["O", 0.8995, 0.7406, 0.2472], ["O", 0.3839, 0.964, 0.565], ["Mg", 0.3224, 0.7972, 0.5992], ["N", 0.2206, 0.9193, 0.2393], ["O", 0.4176, 0.6184, 0.4811], ["Mg", 0.0764, 0.8804, 0.4493], ["Mg", 0.1267, 0.4003, 0.6361], ["Mg", 0.3068, 0.3562, 0.2465], ["Mg", 0.0857, 0.7759, 0.7646], ["Mg", 0.3469, 0.249, 0.8822], ["N", 0.9763, 0.1424, 0.5403], ["N", 0.4009, 0.2028, 0.71], ["O", 0.4495, 0.7285, 0.5883], ["O", 0.1917, 0.1568, 0.2521], ["O", 0.5123, 0.4958, 0.6374], ["O", 0.22, 0.419, 0.574], ["Mg", 0.1113, 0.0693, 0.8008], ["N", 0.4969, 0.4033, 0.2684], ["N", 0.1022, 0.9501, 0.7337], ["N", 0.9616, 0.9696, 0.319], ["O", 0.0745, 0.4261, 0.4678], ["Mg", 0.8084, 0.609, 0.4097], ["Mg", 0.4787, 0.479, 0.4843], ["Mg", 0.2929, 0.1673, 0.5018], ["O", 0.4127, 0.7731, 0.2421], ["O", 0.8483, 0.7291, 0.6455], ["O", 0.7462, 0.4213, 0.4133], ["O", 0.3609, 0.8714, 0.4468], ["Mg", 0.3827, 0.6914, 0.7368], ["Mg", 0.6748, 0.0194, 0.3863], ["Mg", 0.0232, 0.5688, 0.491], ["O", 0.956, 0.3273, 0.8512], ["Mg", 0.9505, 0.7518, 0.5812], ["N", 0.933, 0.3754, 0.6207], ["O", 0.1936, 0.2834, 0.8948], ["Mg", 0.7523, 0.5914, 0.5132], ["N", 0.243, 0.5462, 0.6859], ["O", 0.2555, 0.0877, 0.8431], ["Mg", 0.0614, 0.9601, 0.2523], ["Mg", 0.4163, 0.601, 0.645], ["O", 0.4107, 0.4537, 0.3828], ["O", 0.5356, 0.7487, 0.6884], ["O", 0.7315, 0.0012, 0.6132], ["Mg", 0.242, 0.5674, 0.2399], ["Mg", 0.2012, 0.1547, 0.7043], ["Mg", 0.8524, 0.1836, 0.5843], ["O", 0.6654, 0.7839, 0.2745], ["N", 0.7889, 0.7888, 0.553], ["O", 0.2938, 0.1861, 0.5738], ["O", 0.3933, 0.5417, 0.2119], ["N", 0.4703, 0.1907, 0.4827], ["Mg", 0.0737, 0.1973, 0.2978], ["Mg", 0.5456, 0.4459, 0.339], ["O", 0.9049, 0.1822, 0.2669], ["N", 0.7787, 0.4487, 0.8271], ["Mg", 0.0562, 0.5967, 0.3806], ["Mg", 0.889, 0.1618, 0.8084], ["Mg", 0.7415, 0.8152, 0.8306], ["Mg", 0.6966, 0.4991, 0.7721], ["Mg", 0.6502, 0.2648, 0.4531], ["Mg", 0.3216, 0.5943, 0.5431], ["Mg", 0.0476, 0.5788, 0.5899], ["O", 0.9902, 0.5961, 0.7265], ["Mg", 0.8067, 0.9937, 0.2875], ["Mg", 0.9627, 0.4644, 0.7965], ["Mg", 0.9945, 0.3904, 0.2854], ["Mg", 0.9332, 0.1644, 0.6966], ["O", 0.0947, 0.5945, 0.2574], ["Mg", 0.3969, 0.0575, 0.4259], ["Mg", 0.1647, 0.6719, 0.6902], ["Mg", 0.1201, 0.3198, 0.5147], ["Mg", 0.47, 0.3431, 0.5882], ["O", 0.5914, 0.2658, 0.6036], ["Mg", 0.6677, 0.6232, 0.5989], ["N", 0.5234, 0.1305, 0.2525], ["Mg", 0.3564, 0.7828, 0.3846], ["O", 0.3967, 0.8956, 0.8458], ["Mg", 0.7096, 0.2118, 0.7571], ["O", 0.9631, 0.4089, 0.3583], ["Mg", 0.9274, 0.5883, 0.2759], ["O", 0.5876, 0.1404, 0.3875], ["Mg", 0.8968, 0.4085, 0.6912], ["O", 0.2798, 0.8007, 0.7471], ["Mg", 0.6206, 0.3365, 0.2507], ["O", 0.6627, 0.024, 0.3116], ["H", 0.1659, 0.863, 0.2098], ["H", 0.8574, 0.722, 0.2155], ["H", 0.4614, 0.7527, 0.2178], ["H", 0.4035, 0.544, 0.1769], ["H", 0.7458, 0.7083, 0.9106], ["H", 0.1225, 0.228, 0.9174], ["H", 0.5482, 0.2499, 0.9314], ["H", 0.4487, 0.9041, 0.8746]]}, "structure_after_r2scan": {"lattice_angstrom": [[11.424, 0.0, 0.0], [-5.712, 9.894, 0.0], [0.0, 0.0, 27.286]], "sites_fractional": [["W", 0.257, 0.7344, 0.0662], ["Se", 0.9243, 0.4002, 0.0057], ["Se", 0.9263, 0.4027, 0.1291], ["W", 0.4257, 0.07, 0.0664], ["Se", 0.0906, 0.734, 0.005], ["Se", 0.0908, 0.7341, 0.1275], ["W", 0.2574, 0.2342, 0.0657], ["Se", 0.9253, 0.9026, 0.0056], ["Se", 0.9265, 0.9011, 0.1283], ["W", 0.4248, 0.568, 0.0663], ["Se", 0.088, 0.2332, 0.0066], ["Se", 0.0928, 0.2354, 0.1286], ["W", 0.5925, 0.9027, 0.067], ["Se", 0.2574, 0.5672, 0.0052], ["Se", 0.2576, 0.5686, 0.1273], ["W", 0.5922, 0.4013, 0.0659], ["Se", 0.2587, 0.0681, 0.0046], ["Se", 0.259, 0.0701, 0.1273], ["W", 0.7593, 0.7346, 0.0665], ["Se", 0.4252, 0.4022, 0.0048], ["Se", 0.4241, 0.3984, 0.1264], ["W", 0.9242, 0.0676, 0.0679], ["Se", 0.5923, 0.7357, 0.0055], ["Se", 0.5934, 0.7358, 0.1271], ["W", 0.7602, 0.2349, 0.0682], ["Se", 0.4255, 0.9022, 0.0055], ["Se", 0.4238, 0.9028, 0.1271], ["W", 0.9244, 0.5672, 0.0667], ["Se", 0.5964, 0.2351, 0.0065], ["Se", 0.5921, 0.2365, 0.1283], ["W", 0.0925, 0.9017, 0.0664], ["Se", 0.7588, 0.568, 0.0049], ["Se", 0.7574, 0.5669, 0.1278], ["W", 0.0908, 0.4012, 0.067], ["Se", 0.7593, 0.0689, 0.0062], ["Se", 0.7578, 0.0674, 0.1296], ["O", 0.1142, 0.9081, 0.5156], ["O", 0.6777, 0.6112, 0.343], ["N", 0.9043, 0.2815, 0.7434], ["Mg", 0.6166, 0.8492, 0.5628], ["Mg", 0.2078, 0.8938, 0.8587], ["N", 0.1245, 0.7577, 0.6277], ["O", 0.8123, 0.9552, 0.6968], ["Mg", 0.7945, 0.0951, 0.4903], ["Mg", 0.7689, 0.3511, 0.341], ["Mg", 0.209, 0.9754, 0.5827], ["O", 0.5553, 0.4765, 0.5412], ["Mg", 0.8158, 0.769, 0.3074], ["Mg", 0.6075, 0.6851, 0.7366], ["Mg", 0.8227, 0.6026, 0.6977], ["N", 0.5483, 0.0394, 0.7184], ["O", 0.3589, 0.8621, 0.3189], ["Mg", 0.2386, 0.4412, 0.346], ["Mg", 0.3465, 0.1379, 0.2521], ["Mg", 0.2383, 0.6957, 0.8172], ["Mg", 0.402, 0.9343, 0.232], ["Mg", 0.1418, 0.3771, 0.8473], ["Mg", 0.0935, 0.9153, 0.3468], ["Mg", 0.8787, 0.6237, 0.8562], ["N", 0.1865, 0.0285, 0.4051], ["O", 0.6551, 0.6109, 0.4491], ["Mg", 0.2538, 0.2385, 0.4056], ["N", 0.5343, 0.7984, 0.3856], ["O", 0.9045, 0.9028, 0.4498], ["Mg", 0.5187, 0.1283, 0.5415], ["Mg", 0.5063, 0.39, 0.6922], ["Mg", 0.3649, 0.2967, 0.7756], ["Mg", 0.1068, 0.1633, 0.5943], ["Mg", 0.4311, 0.5551, 0.8139], ["O", 0.7202, 0.1963, 0.5289], ["Mg", 0.9744, 0.2973, 0.4046], ["O", 0.4249, 0.3894, 0.8407], ["N", 0.0705, 0.7078, 0.8355], ["Mg", 0.886, 0.8859, 0.7441], ["Mg", 0.5657, 0.5822, 0.2723], ["Mg", 0.144, 0.3877, 0.7401], ["O", 0.8356, 0.1125, 0.418], ["O", 0.0243, 0.7175, 0.329], ["O", 0.1034, 0.2487, 0.3732], ["Mg", 0.966, 0.0425, 0.3961], ["Mg", 0.5522, 0.6346, 0.3921], ["O", 0.2161, 0.5797, 0.3829], ["N", 0.5497, 0.757, 0.7963], ["Mg", 0.3413, 0.9918, 0.7292], ["O", 0.7786, 0.6852, 0.7548], ["N", 0.7245, 0.6533, 0.878], ["N", 0.2377, 0.526, 0.7987], ["Mg", 0.723, 0.7981, 0.4764], ["O", 0.085, 0.2124, 0.6626], ["O", 0.1663, 0.2317, 0.7696], ["Mg", 0.7285, 0.1743, 0.2581], ["O", 0.0288, 0.9559, 0.6078], ["O", 0.5066, 0.4848, 0.7519], ["O", 0.489, 0.2764, 0.9146], ["Mg", 0.2397, 0.4905, 0.4416], ["O", 0.6379, 0.9062, 0.4936], ["N", 0.8744, 0.5526, 0.545], ["Mg", 0.9516, 0.9518, 0.5257], ["Mg", 0.7593, 0.3588, 0.574], ["Mg", 0.543, 0.9335, 0.7923], ["Mg", 0.5408, 0.1826, 0.6708], ["O", 0.2538, 0.314, 0.4718], ["Mg", 0.1835, 0.7654, 0.2873], ["Mg", 0.7667, 0.2718, 0.8577], ["O", 0.6943, 0.4009, 0.7068], ["Mg", 0.8325, 0.8988, 0.6262], ["Mg", 0.4723, 0.7961, 0.4597], ["Mg", 0.6228, 0.9299, 0.6798], ["N", 0.8021, 0.3842, 0.2679], ["Mg", 0.0423, 0.8544, 0.6647], ["O", 0.6869, 0.1066, 0.8198], ["O", 0.8923, 0.9765, 0.8084], ["O", 0.1769, 0.6517, 0.5353], ["O", 0.9681, 0.6502, 0.4327], ["N", 0.1842, 0.4041, 0.2778], ["Mg", 0.6011, 0.4408, 0.8726], ["Mg", 0.2467, 0.8368, 0.5078], ["Mg", 0.5034, 0.0525, 0.322], ["Mg", 0.5312, 0.8235, 0.3085], ["O", 0.8951, 0.7394, 0.2428], ["O", 0.3644, 0.95, 0.5613], ["Mg", 0.3051, 0.7852, 0.5978], ["N", 0.216, 0.9201, 0.2408], ["O", 0.3977, 0.6047, 0.4796], ["Mg", 0.0475, 0.8572, 0.448], ["Mg", 0.1086, 0.3874, 0.634], ["Mg", 0.3092, 0.3549, 0.2462], ["Mg", 0.0679, 0.7613, 0.7647], ["Mg", 0.3161, 0.234, 0.8824], ["N", 0.9554, 0.1268, 0.5394], ["N", 0.3818, 0.1919, 0.711], ["O", 0.4322, 0.7157, 0.5874], ["O", 0.186, 0.1562, 0.2463], ["O", 0.494, 0.4837, 0.6369], ["O", 0.2012, 0.4019, 0.5722], ["Mg", 0.0925, 0.0494, 0.8013], ["N", 0.4809, 0.3707, 0.2759], ["N", 0.0847, 0.9355, 0.734], ["N", 0.9605, 0.9684, 0.3161], ["O", 0.0508, 0.4104, 0.4651], ["Mg", 0.7807, 0.5913, 0.4037], ["Mg", 0.4576, 0.4638, 0.4815], ["Mg", 0.2723, 0.1572, 0.5009], ["O", 0.4216, 0.7742, 0.2395], ["O", 0.8289, 0.7148, 0.6451], ["O", 0.6774, 0.3964, 0.3895], ["O", 0.3303, 0.8479, 0.4447], ["Mg", 0.3588, 0.6723, 0.7362], ["Mg", 0.6595, 0.0065, 0.3872], ["Mg", 0.0016, 0.5503, 0.4904], ["O", 0.9508, 0.3122, 0.8484], ["Mg", 0.933, 0.74, 0.5796], ["N", 0.9144, 0.3603, 0.6202], ["O", 0.1824, 0.286, 0.8996], ["Mg", 0.7327, 0.5823, 0.5125], ["N", 0.2225, 0.5338, 0.6834], ["O", 0.2215, 0.0628, 0.8499], ["Mg", 0.057, 0.9608, 0.2492], ["Mg", 0.3992, 0.5898, 0.6447], ["O", 0.3965, 0.4388, 0.3835], ["O", 0.5159, 0.7346, 0.6895], ["O", 0.7134, 0.9861, 0.6135], ["Mg", 0.2586, 0.5759, 0.2399], ["Mg", 0.18, 0.1392, 0.7051], ["Mg", 0.8311, 0.1685, 0.5833], ["O", 0.6672, 0.7859, 0.2743], ["N", 0.7684, 0.774, 0.5509], ["O", 0.2738, 0.1704, 0.5723], ["O", 0.4216, 0.5483, 0.2207], ["N", 0.4481, 0.1814, 0.479], ["Mg", 0.0703, 0.1938, 0.2949], ["Mg", 0.5363, 0.4093, 0.3485], ["O", 0.9017, 0.1774, 0.2633], ["N", 0.7543, 0.4265, 0.8292], ["Mg", 0.0447, 0.5892, 0.3783], ["Mg", 0.877, 0.1458, 0.8044], ["Mg", 0.7259, 0.7998, 0.8314], ["Mg", 0.6771, 0.4837, 0.7732], ["Mg", 0.61, 0.2526, 0.4386], ["Mg", 0.3046, 0.5792, 0.5428], ["Mg", 0.027, 0.5649, 0.5894], ["O", 0.9723, 0.5826, 0.7262], ["Mg", 0.8032, 0.9901, 0.2868], ["Mg", 0.9549, 0.4563, 0.7942], ["Mg", 0.9954, 0.3892, 0.2789], ["Mg", 0.9083, 0.1514, 0.6924], ["O", 0.101, 0.5972, 0.2512], ["Mg", 0.367, 0.0338, 0.426], ["Mg", 0.1468, 0.6606, 0.6889], ["Mg", 0.0973, 0.3047, 0.5135], ["Mg", 0.4488, 0.3312, 0.5871], ["O", 0.5691, 0.2533, 0.6029], ["Mg", 0.6491, 0.6099, 0.5981], ["N", 0.522, 0.1253, 0.2507], ["Mg", 0.3439, 0.7715, 0.3811], ["O", 0.3765, 0.8812, 0.8465], ["Mg", 0.6928, 0.2002, 0.7568], ["O", 0.9484, 0.4026, 0.3554], ["Mg", 0.928, 0.5877, 0.2646], ["O", 0.5531, 0.1061, 0.3892], ["Mg", 0.8791, 0.3963, 0.6903], ["O", 0.2603, 0.7869, 0.747], ["Mg", 0.6156, 0.3297, 0.2475], ["O", 0.6606, 0.0231, 0.3118], ["H", 0.1629, 0.8679, 0.2103], ["H", 0.8378, 0.7252, 0.2149], ["H", 0.4883, 0.7631, 0.2216], ["H", 0.4678, 0.5818, 0.19], ["H", 0.7214, 0.6899, 0.912], ["H", 0.098, 0.2217, 0.9144], ["H", 0.5066, 0.2038, 0.92], ["H", 0.4297, 0.8819, 0.874]]}, "definitions": "The barrier for holes is the channel's valence edge less the insulator's, and that for electrons is the insulator's conduction edge less the channel's. By our own rule, the glass's valence edge passes over one filled level for every 20 anions, which in oxides usually puts it 0.2 to 0.7 eV under the highest, and with nitrogen can put it further. Its conduction edge passes over up to as many empty levels that are spread over fewer than ten atoms.", "run_times": ["r²SCAN and HSE06 on the channel in our DFT code, 2 runs (3 to 12 atoms): 24 to 45 s each on 16 vCPUs (AMD EPYC, Intel Xeon).", "melt, quench and vibrations of the glass with PET-MAD, 6 runs (140 atoms): 3,152 to 3,461 s each on 4 vCPUs (AMD EPYC).", "r²SCAN relaxation of the glass in our DFT code, 6 runs (140 atoms): 93 to 361 s each on 16 vCPUs (AMD EPYC).", "levels of the glass in our DFT code, once with HSE06 and twice with dielectric-dependent PBE0, 6 runs (140 atoms): 344 to 725 s each on 16 vCPUs (AMD EPYC, Intel Xeon).", "melt and quench of the film with PET-MAD, 16 runs (176 atoms): 1,293 to 3,544 s each on 4 vCPUs (AMD EPYC, Intel Xeon).", "relaxation of the sheet on the film with PET-MAD and D3, 16 runs (212 atoms): 464 to 1,231 s each on 4 vCPUs (AMD EPYC, Intel Xeon).", "r²SCAN+rVV10 relaxation of the stack in our DFT code, 16 runs (212 atoms): 99 to 237 s each on 16 vCPUs (AMD EPYC, Intel Xeon)."]}